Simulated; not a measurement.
{"formula": "Sc3InAl", "space_group": "Cmcm", "property": "plasma frequency and Fermi velocity", "method": {"name": "r²SCAN", "program": "The DFT code and BoltzTraP2 26.3.1", "known_error": "In our tests on 28 metals, its plasma frequencies missed the measured ones by 13% in the median and were mostly too high, most of all in the magnets Fe and FeSn, at 1.7 and 2.6 times the measured."}, "notes": ["BoltzTraP2 interpolated the bands from 1145 irreducible k-points. The sums over the Fermi surface are at 300 K, without spin–orbit coupling. The plasma frequency is Drude's, unscreened. All electrons are taken to have one mean free path λ, which isn't calculated. Correlations that make electrons heavier are left out.", "These are the figures of the magnetic order that is given, and can change much with that order."], "caution": "The crystal's structure or ground state is in some doubt; see the notes after the results.", "structure": {"cell": {"a": 4.483, "b": 21.578, "c": 4.484}, "sites": [["Sc", "4c", 0, 0.0568, 0.25], ["Sc", "4c", 0, 0.25, 0.25], ["Sc", "4c", 0, 0.4431, 0.25], ["In", "4c", 0, 0.6534, 0.25], ["Al", "4c", 0, 0.8464, 0.25]], "relaxed_in": "r²SCAN", "starting_structure": "a calculated one from the Alexandria database"}, "values": {"plasma_frequency_eV": 2.94, "rms_fermi_velocity_1e5_m_per_s": 3.3, "resistivity_times_mean_free_path_1e-16_ohm_m2": 20.5, "lowest_plasma_frequency_eV": 2.45, "highest_plasma_frequency_eV": 3.19, "resistivity_times_mean_free_path_along_best_axis_1e-16_ohm_m2": 18.1, "resistivity_times_mean_free_path_along_worst_axis_1e-16_ohm_m2": 26.2, "spin_polarisation_of_current_percent": -14}, "ground_state": {"method": "r²SCAN", "program": "dft", "energy_above_hull_meV_per_atom": 81, "magnetic_order": "ferrimagnetic", "kind_of_order_is_decided_in_this_method": false}, "notes_on_the_results": {"notes": ["The plasma frequency is 3.19 eV along c, 3.13 along a and 2.45 along b, with a root mean square of 2.94.", "The resistivity times λ is 18.1 × 10⁻¹⁶ Ω m² along c, 18.8 along a and 26.2 along b, with a harmonic mean of 20.5.", "The mean plasma frequency is 1.93 eV for the majority spin and 2.22 eV for the minority spin, which add in squares. In these sums the two spins have 0.26 and 0.40 states per eV and atom, with root-mean-square velocities of 3.47 and 3.18 × 10⁵ m/s. With one relaxation time, the current's spin polarisation is 14%, in favour of the minority spin.", "The remaining notes are on the crystal's structure and ground state.", "The magnetic order is undecided, since the lowest states are too close to rank with confidence. DFT often gives a metal weak moments that the real one lacks, so this one's may not be real."]}, "run_times": {"this_property": ["r²SCAN single point with band energies, 8 runs (10 atoms, 432 k-points, spin-polarised): from 19 s (bands at 417 k-points) to 62 s (bands at 320 k-points) on 16 vCPUs, summing to 4.8 min.", "BoltzTraP2, band interpolation and Boltzmann transport, 4 runs (10 atoms, 17 bands): from 4 s (176 irreducible k-points) to 10 s (1,145 irreducible k-points) on 4 vCPUs (Intel Xeon), summing to 24 s.", "Together these used 79 vCPU-minutes."]}}